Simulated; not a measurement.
{"formula": "SrSn2I6", "space_group": "C2/m", "property": "relaxed structure and formation energy", "method": {"name": "r²SCAN+rVV10", "program": "our DFT code", "known_error": "On layered crystals in our tests, it missed measured formation enthalpies by 0.08 eV per atom and volumes by 1.9% on average. Its competing phases and elements may have used any of our builds. Put on one zero, their energies agreed within 0.13 meV per atom in nine of ten, but about one magnetic run in fifty ended in another state."}, "notes": ["A learned potential took the relaxation's first steps, and DFT finished it. No distortion of lower symmetry was looked for, except any that an order of spins or orbitals brings, so the crystal may be unstable against one.", "The values with spin–orbit coupling rest on a further run, with no atom moved. All the others leave it out. In our tests on six compounds, our DFT code and VASP differed by 0.01 eV per atom on average in the coupling's effect on the formation energy.", "The hull is built from a list of measured and predicted phases of these elements, in the same method. Most of those were relaxed by a learned potential and then loosely by DFT, which in a few left the potential's cell as it was.", "A label such as I1 counts that element's sites, in the structure's order.", "Our list of phases has no other structure of this formula, so none was compared.", "The gap of a halide in r²SCAN+rVV10 is typically 25 to 35% too narrow, by our tests.", "With spin–orbit coupling a gap in r²SCAN+rVV10 is usually too narrow, so it needn't be nearer the real one than the gap without."], "values": {"formation_energy_eV_per_atom": -0.988, "energy_above_hull_meV_per_atom": 8, "cohesive_energy_eV_per_atom": 2.94, "band_gap_eV": 2.44, "gap_is_direct": false, "least_direct_gap_eV": 2.5, "density_g_per_cm3": 4.72, "volume_Å3_per_atom": 42.45, "magnetic_order": "none", "formation_energy_with_spin_orbit_eV_per_atom": -0.968, "band_gap_with_spin_orbit_eV": 2.3, "least_direct_gap_with_spin_orbit_eV": 2.35, "dimensions_of_bonding": 2, "is_polar": false, "nearest_neighbours_Å": {"Sn–I": 3.17, "Sr–I": 3.25}, "neighbours": {"Sr": "6 I (4 at 3.25 and 2 at 3.28 Å) [SrI₆ octahedron]", "Sn": "6 I (1 at 3.17, 3 at 3.19 and 2 at 3.20 Å) [SnI₆ octahedron]", "I1": "2 Sn at 3.19 Å and 1 Sr at 3.28 Å", "I2": "3 Sn (1 at 3.17 and 2 at 3.20 Å)", "I3": "1 Sn at 3.19 Å and 2 Sr at 3.25 Å"}, "lowest_mixture_of_other_formulas": [{"formula": "SnI2", "space_group": "P3m1", "share_of_atoms": 0.667, "formation_energy_eV_per_atom": -0.523, "structure_is_by_analogy": true}, {"formula": "SrI2", "space_group": "Pnma", "share_of_atoms": 0.333, "formation_energy_eV_per_atom": -1.944, "structure_is_from": "the Materials Project"}], "energy_above_that_mixture_meV_per_atom": 8}, "structure": {"cell": {"a": 19.247, "b": 4.57, "c": 8.811, "beta": 99.65}, "sites": [["Sr", "2a", 0, 0, 0], ["Sn", "4i", 0.3317, 0, 0.6609], ["I", "4i", 0.1725, 0, 0.0878], ["I", "4i", 0.1644, 0, 0.5919], ["I", "4i", 0.4998, 0, 0.7368]], "relaxed_in": "r²SCAN+rVV10", "before_relaxation": {"source": "a calculated one from the Alexandria database", "space_group": "C2/m", "cell": {"a": 20.591, "b": 4.651, "c": 9.352, "beta": 103.9}, "sites": [["Sr", "2a", 0, 0, 0], ["Sn", "4i", 0.3315, 0, 0.6623], ["I", "4i", 0.1658, 0, 0.0966], ["I", "4i", 0.1706, 0, 0.5787], ["I", "4i", 0.4929, 0, 0.7475]]}}, "notes_on_the_results": {"notes": ["Through its 6 I, Sr shares edges with 2 Sr and 4 Sn. Through its 6 I, Sn shares edges with 2 Sr and 4 Sn.", "The strongest bonds, judged by their lengths, form layers, and the shortest contact between those is I–I at 4.17 Å.", "The formation energy is relative to fcc Sr (ferromagnetic in r²SCAN+rVV10, unlike the real metal; the moments lower that metal by about 8 meV per Sr atom), grey Sn and solid I₂.", "No moments survive from a start with parallel spins.", "The band gap is indirect, from a point near k = (1.11, 0.11, −0.39) to a point near k = (0.8, 0, −0.44). At their nearest, the two edges' k-points lie 0.19 Å⁻¹ apart. The least direct gap lies at the zone-boundary point k = (1, 0, −0.5). Here k is in the reciprocal axes of the conventional cell."]}, "run_times": {"relaxation_and_ground_state": ["The learned potential PET-MAD, first guess at the structure, which DFT may not use (9 atoms): 10 s on 4 vCPUs (AMD EPYC).", "Our DFT code, r²SCAN+rVV10 single point, 2 runs (9 atoms, 25 k-points): 6 s and 10 s (spin-polarised) on 4 vCPUs (AMD EPYC).", "Our DFT code, r²SCAN+rVV10 relaxation, 2 runs (9 atoms): 7 s (120 k-points, 2 steps) and 9 s (25 k-points, 6 steps) on 16 vCPUs (Intel Xeon).", "Our DFT code, r²SCAN+rVV10 single point with band energies (9 atoms, 24 k-points, bands at 80 k-points): 42 s on 16 vCPUs (Intel Xeon).", "Our DFT code, r²SCAN+rVV10 single point with band energies, 3 runs (9 atoms, 24 k-points): from 6 s (bands at 11 k-points) to 10 s (bands at 21 k-points) on 4 vCPUs (AMD EPYC), summing to 24 s.", "Our DFT code, r²SCAN+rVV10+SOC single point with band energies, 2 runs (9 atoms, 25 k-points): 9 s (bands at 13 k-points) and 21 s (with a search for the band edges over many further k-points) on 16 vCPUs.", "Together these used 27 vCPU-minutes."]}}